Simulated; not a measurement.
{"formula": "Sr(H2SO4)(HSO4)2", "space_group": "P-1", "property": "band gap under pressure", "method": {"name": "r²SCAN+rVV10, from cells of slightly less and more volume with the shape and atoms relaxed, at 0 K", "program": "dft", "known_error": "In our tests of r²SCAN on nine mostly stiff crystals without moments, the gap's dE/d ln V was on average 1.0 eV from the measured one and its dE/dP 7 meV per GPa, though a soft crystal's error per GPa can be many times that."}, "notes": ["Its molecules, chains or layers are only weakly bound to one another, so the modulus, and any slope per GPa, is rough.", "The remaining notes are on the crystal's structure and ground state.", "The gap in r²SCAN+rVV10 is typically 20 to 30% too narrow, by our tests."], "structure": {"cell": {"a": 5.993, "b": 8.373, "c": 9.951, "alpha": 81.84, "beta": 83.31, "gamma": 70.78}, "sites": [["Sr", "2i", 0.0015, 0.2613, 0.4431], ["H", "2i", 0.011, 0.9782, 0.8695], ["H", "2i", 0.2525, 0.5859, 0.122], ["H", "2i", 0.4449, 0.2195, 0.6653], ["H", "2i", 0.4994, 0.1539, 0.0773], ["S", "2i", 0.1241, 0.2227, 0.0595], ["S", "2i", 0.3412, 0.99, 0.6812], ["S", "2i", 0.3839, 0.5417, 0.3191], ["O", "2i", 0.0127, 0.7141, 0.057], ["O", "2i", 0.0436, 0.3142, 0.177], ["O", "2i", 0.151, 0.0318, 0.1018], ["O", "2i", 0.1609, 0.9704, 0.6034], ["O", "2i", 0.1797, 0.4975, 0.3903], ["O", "2i", 0.2892, 0.9496, 0.828], ["O", "2i", 0.2995, 0.1854, 0.6524], ["O", "2i", 0.3413, 0.7233, 0.3315], ["O", "2i", 0.3793, 0.2118, 0.0082], ["O", "2i", 0.3987, 0.5157, 0.167], ["O", "2i", 0.3906, 0.5683, 0.6363], ["O", "2i", 0.4166, 0.0994, 0.3609]], "relaxed_in": "r²SCAN+rVV10", "starting_structure": "a calculated one from the Materials Project"}, "values": {"gap_slope_with_pressure_meV_per_GPa": 99.5, "gap_slope_with_log_volume_eV": -2.14, "least_direct_gap_slope_with_log_volume_eV": -2.41, "hydrostatic_bulk_modulus_GPa": 21.5}, "ground_state": {"method": "r²SCAN+rVV10", "program": "dft", "energy_above_hull_meV_per_atom": 0, "band_gap_eV": 6.78, "magnetic_order": "none"}, "notes_on_the_results": {"notes": ["With 2% less and more volume (steps of 0.02 in ln V), and the shape and atoms relaxed, the pressure changes by +0.46 and −0.40 GPa, which is a bulk modulus of 21.5 GPa. Each 1% of volume changes a by 0.02%, b by 0.30% and c by 0.63%, and the angles too.", "The r²SCAN+rVV10 gap changes by +43 meV when squeezed and by −42 meV when stretched, so dE/d ln V is −2.14 eV and dE/dP is 99.5 meV per GPa.", "The least direct gap changes by +50 meV when squeezed and by −47 meV when stretched, so its dE/d ln V is −2.41 eV and its dE/dP is 112.1 meV per GPa."]}, "run_times": {"this_property": ["r²SCAN+rVV10 relaxation in a fixed cell, 9 runs (40 atoms, 96 k-points): from 28 s (1 step) to 1.7 min (10 steps) on 16 vCPUs (AMD EPYC), summing to 12 min.", "r²SCAN+rVV10 single point with band energies, 3 runs (40 atoms, 24 k-points): from 12 s to 24 s (both of those: bands at 40 k-points) on 16 vCPUs (AMD EPYC), summing to 55 s.", "Together these used 3.3 vCPU-hours."]}}